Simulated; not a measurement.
{"formula": "MgZn2As2", "space_group": "P-3m1", "property": "phonon spectrum", "method": {"name": "harmonic phonons by finite displacements in r²SCAN", "program": "The DFT code for the forces and phonopy 4.13 for the interpolation, with our own scripts for the force constants and sums", "known_error": "In our tests of r²SCAN on insulators without moments, the highest optical frequency at Γ, without any longitudinal shift, was typically 1.3% from the measured one (91 crystals) and the entropy at 298 K 1.2% (62), with nine in ten within about 6 and 4%, but one soft polar mode was 30% too low."}, "notes": ["The force constants are from frozen waves at 8 distinct wavevectors, on a superlattice that is at least 13 Å across.", "The LO–TO splitting is from Born charges and ε∞ found by perturbation theory with r²SCAN.", "The optical frequencies at Γ are without the shift of the longitudinal modes.", "The sums over the modes are given whether or not the crystal survives to each temperature, and leave out anharmonicity and thermal expansion.", "An instability between the calculated wavevectors could be missed, as could a weak one to a uniform strain.", "The Debye temperature is that of a Debye spectrum with the same mean frequency, and can lie far from the usual one, which rests on the sound waves.", "The dispersion's lines are in the reciprocal axes of the conventional cell, and run from Γ up to the wave that doubles the primitive cell. A point with * is interpolated, which is least sure for the lowest branches, and can make a real mode imaginary. At ζ = 0 the longitudinal modes have their shift for that direction."], "caution": "The crystal's structure or ground state is in some doubt; see the notes after the results.", "values": {"has_imaginary_modes": false, "highest_frequency_cm-1": 278, "optical_frequencies_at_gamma_cm-1": [75, 75, 129, 146, 146, 153, 179, 179, 189, 189, 191, 240], "highest_longitudinal_frequency_at_gamma_cm-1": 273, "frequencies_at_zone_boundary_cm-1": {"L": [44, 49, 88, 91, 106, 133, 138, 138, 175, 183, 188, 194, 204, 211, 241], "A": [45, 45, 47, 47, 94, 127, 156, 156, 156, 175, 175, 192, 192, 218, 278], "M": [48, 61, 76, 80, 108, 126, 141, 154, 179, 186, 194, 202, 203, 207, 231]}, "dispersion_cm-1": {"(ζ, 0, 0)": {"ζ = 0": [0, 0, 0, 75, 75, 129, 146, 153, 156, 179, 189, 189, 191, 240, 249], "ζ = 1/8*": [22, 34, 55, 82, 87, 125, 145, 149, 153, 180, 192, 192, 195, 225, 247], "ζ = 1/4*": [49, 51, 86, 89, 100, 121, 146, 146, 157, 182, 192, 197, 199, 208, 243], "ζ = 3/8*": [50, 69, 74, 88, 103, 116, 151, 156, 168, 180, 192, 200, 202, 208, 235], "ζ = 1/2": [48, 61, 76, 80, 108, 126, 141, 154, 179, 186, 194, 202, 203, 207, 231]}, "(ζ, ζ, 0)": {"ζ = 0": [0, 0, 0, 75, 75, 129, 146, 153, 156, 179, 189, 189, 191, 240, 249], "ζ = 1/6": [57, 65, 89, 93, 99, 119, 139, 150, 160, 185, 190, 194, 201, 209, 240], "ζ = 1/4*": [66, 76, 85, 105, 110, 113, 136, 160, 171, 190, 190, 191, 202, 207, 225], "ζ = 1/3": [79, 80, 80, 114, 114, 119, 145, 164, 164, 185, 185, 199, 199, 202, 219], "ζ = 1/2": [48, 61, 76, 80, 108, 126, 141, 154, 179, 186, 194, 202, 203, 207, 231]}, "(0, 0, ζ)": {"ζ = 0": [0, 0, 0, 75, 75, 129, 146, 146, 179, 179, 189, 189, 191, 211, 273], "ζ = 1/8*": [12, 12, 31, 72, 72, 129, 148, 148, 178, 178, 186, 189, 189, 213, 274], "ζ = 1/4*": [24, 24, 60, 66, 66, 128, 151, 151, 175, 177, 177, 191, 191, 215, 276], "ζ = 3/8*": [36, 36, 56, 56, 83, 128, 155, 155, 163, 175, 175, 192, 192, 217, 277], "ζ = 1/2": [45, 45, 47, 47, 94, 127, 156, 156, 156, 175, 175, 192, 192, 218, 278]}}, "density_of_states": {"bin_width_cm-1": 20, "percent_of_modes": [0, 1, 6, 10, 9, 12, 5, 10, 9, 20, 12, 6, 1, 0]}, "mean_frequency_cm-1": 146, "mean_frequency_by_element_cm-1": {"Mg": 161, "Zn": 131, "As": 153}, "debye_temperature_of_the_mean_frequency_K": 280, "widest_gap_cm-1": 0, "zero_point_energy_meV_per_atom": 27.1, "vibrational_free_energy_meV_per_atom": {"50 K": 26, "100 K": 22, "200 K": 0, "298 K": -32, "600 K": -176, "1000 K": -427}, "vibrational_entropy_J_per_K_mol_atoms": {"50 K": 4.3, "100 K": 13.3, "200 K": 27.3, "298 K": 36.6, "600 K": 53.6, "1000 K": 66.3}, "isochoric_heat_capacity_J_per_K_mol_atoms": {"50 K": 8.5, "100 K": 17.3, "200 K": 22.5, "298 K": 23.8, "600 K": 24.7, "1000 K": 24.8}, "isochoric_specific_heat_at_298_K_J_per_g_K": 0.39, "mean_on_site_force_constant_N_per_m": {"Mg": 40, "Zn": 78, "As": 118}, "rms_displacement_along_one_axis_at_298_K_Å": {"Mg": 0.131, "Zn": 0.113, "As": 0.096}, "rms_displacement_along_one_axis_at_0_K_Å": {"Mg": 0.069, "Zn": 0.05, "As": 0.043}, "rms_displacement_by_axis_at_298_K_Å": {"Mg": {"c": 0.128, "perpendicular to c": 0.133}, "Zn": {"c": 0.123, "perpendicular to c": 0.107}, "As": {"c": 0.1, "perpendicular to c": 0.094}}}, "structure": {"cell": {"a": 4.05, "c": 6.688}, "sites": [["Mg", "1a", 0, 0, 0], ["Zn", "2d", "1/3", "2/3", 0.3732], ["As", "2d", "1/3", "2/3", 0.7605]], "relaxed_in": "r²SCAN", "starting_structure": "a calculated one, made by putting other elements into a structure from the Materials Project or the Crystallography Open Database and relaxing it with the learned potential PET-OMat"}, "ground_state": {"method": "r²SCAN", "program": "dft", "energy_above_hull_meV_per_atom": 0, "magnetic_order": "none"}, "notes_on_the_results": {"notes": ["The zone's boundary is listed only where a wave doubles the cell. The softest mode there has 49% of its kinetic energy on Zn and 45% on As, and moves the atoms mostly perpendicular to c. Zn moves furthest.", "The spectrum has no gap wider than 6 cm⁻¹.", "The remaining notes are on the crystal's structure and ground state.", "In r²SCAN, a gap as narrow as this crystal's is often half the real one, or less."]}, "run_times": {"this_property": ["r²SCAN single point, 7 runs (5 atoms, 648 k-points): 12 to 57 s each on 4 vCPUs (AMD EPYC), summing to 5.4 min.", "r²SCAN single point, 30 runs: from 26 s (10 atoms, 324 k-points) to 82 s (30 atoms, 108 k-points) on 16 vCPUs (AMD EPYC), summing to 24 min.", "r²SCAN DFPT permittivity and Born charges with their ground state (5 atoms, 288 k-points, 972-point k-mesh for the density and further k-points of its own for the field's response): 1.9 min on 4 vCPUs (AMD EPYC).", "phonopy, phonon spectrum and thermal properties from given force constants (5 atoms): 2 s on 4 vCPUs (AMD EPYC).", "phonopy, phonon density of states from given force constants (5 atoms): 2 s on 4 vCPUs (AMD EPYC).", "phonopy, phonon dispersion from given force constants (5 atoms): 1 s on 4 vCPUs (AMD EPYC).", "Together these used 6.8 vCPU-hours."]}}